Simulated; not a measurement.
{"formula": "BaAg3", "space_group": "Pnma", "property": "relaxed structure and formation energy", "method": {"name": "r²SCAN", "program": "dft", "known_error": "On alloys and other crystals with few anions or none in our tests, it missed measured formation enthalpies by 0.05 eV per atom and volumes by 1.5% on average. Its competing phases and elements may have used any of our builds. Put on one zero, their energies agreed within 0.13 meV per atom in nine of ten, but about one magnetic run in fifty ended in another state."}, "notes": ["A learned potential took the relaxation's first steps, and DFT finished it. No distortion of lower symmetry was looked for, except any that an order of spins or orbitals brings, so the crystal may be unstable against one.", "The hull is built from a list of measured and predicted phases of these elements, in the same method. Most of those were relaxed by a learned potential and then loosely by DFT, which in a few left the potential's cell as it was.", "In our tests the cohesive energies of 22 transition metals missed by 0.4 eV per atom on average, and a compound carries its elements' errors in proportion.", "The states at the Fermi level are averaged over about 0.1 eV.", "A label such as Ag1 counts that element's sites, in the structure's order.", "The formation energy is relative to bcc Ba and fcc Ag."], "structure": {"cell": {"a": 8.398, "b": 7.701, "c": 6.297}, "sites": [["Ba", "4c", 0.029, 0.25, 0.1225], ["Ag", "4c", 0.3641, 0.25, 0.8513], ["Ag", "8d", 0.157, 0.0635, 0.5811]], "relaxed_in": "r²SCAN", "before_relaxation": {"source": "a calculated one from the Alexandria database", "space_group": "Pnma", "cell": {"a": 8.507, "b": 7.853, "c": 6.315}, "sites": [["Ba", "4c", 0.0296, 0.25, 0.1226], ["Ag", "4c", 0.3682, 0.25, 0.8556], ["Ag", "8d", 0.1613, 0.0627, 0.5834]]}}, "values": {"formation_energy_eV_per_atom": -0.201, "energy_above_hull_meV_per_atom": 27, "cohesive_energy_eV_per_atom": 2.86, "band_gap_eV": 0.0, "states_at_fermi_level_per_eV_per_atom": 0.34, "unenhanced_sommerfeld_coefficient_mJ_per_K2_per_mol_of_atoms": 0.8, "density_g_per_cm3": 7.52, "volume_Å3_per_atom": 25.45, "magnetic_order": "none", "dimensions_of_bonding": 3, "is_polar": false, "nearest_neighbours_Å": {"Ag–Ag": 2.82, "Ba–Ag": 3.29}, "neighbours": {"Ba": "13 Ag at 3.29 to 3.85 Å and 2 Ba at 4.18 Å", "Ag1": "6 Ag (2 at 2.82, 2 at 2.83 and 2 at 2.88 Å) and 3 Ba (2 at 3.29 and 1 at 3.59 Å)", "Ag2": "7 Ag (5 at 2.82 to 2.99 and 2 at 3.65 Å) and 5 Ba at 3.40 to 3.85 Å [distorted anticuboctahedron]"}, "lowest_mixture_of_other_formulas": [{"formula": "BaAg2", "space_group": "P6/mmm", "share_of_atoms": 0.5, "formation_energy_eV_per_atom": -0.291, "structure_is_from": "the Materials Project"}, {"formula": "BaAg5", "space_group": "P6/mmm", "share_of_atoms": 0.5, "formation_energy_eV_per_atom": -0.164, "structure_is_from": "the Materials Project"}], "energy_above_that_mixture_meV_per_atom": 27}, "notes_on_the_results": {"notes": ["The BaAg₂ in the mixture lies 7 meV per atom below a measured form, which is in space group Imma (COD 2009180).", "Another structure of this formula, one from Alexandria in space group R-3m, lies 2 meV per atom above the crystal, which counts as a tie, and its volume is about 8% larger.", "No lower state came from starting with parallel spins."]}, "run_times": {"relaxation_and_ground_state": ["The learned potential PET-MAD, first guess at the structure, which DFT may not use (16 atoms): 14 s on 4 vCPUs (AMD EPYC).", "r²SCAN single point, 2 runs (16 atoms): 23 s (24 k-points, spin-polarised) and 25 s (72 k-points, light settings) on 4 vCPUs (Intel Xeon).", "r²SCAN single point, 3 runs (16 atoms): from 8 s (72 k-points, spin-polarised, light settings) to 18 s (240 k-points) on 16 vCPUs, summing to 40 s.", "r²SCAN relaxation (16 atoms, 96 k-points, 4 steps): 21 s on 16 vCPUs (Intel Xeon).", "r²SCAN single point with band energies (16 atoms, 120 k-points, bands at 138 k-points): 38 s on 16 vCPUs (Intel Xeon).", "Together these used 31 vCPU-minutes."]}}